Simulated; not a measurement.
{"material": "amorphous Si₆₁Al₁₅Mg₁₃B₁₁ oxynitride with 45% N", "nominal_atomic_percent": {"Al": 6.2, "B": 4.54, "Mg": 5.37, "N": 26.41, "O": 32.28, "Si": 25.2}, "how_its_cells_were_made": "The learned potential PET-MAD-S 1.6 cooled 6 melts of about 101 atoms (starting temperature 4000 to 4300 K) at 110 to 120 K/ps, with its pressure corrected to DFT's, to 45% of their starting temperature, and then to 300 K in a few ps. VASP, in r²SCAN+rVV10 without spin, then relaxed each glass's atoms and volume at 0 K. Springs kept the hot anions from pairing. So fast a quench leaves more disorder than a real glass has, and the composition may really crystallise or unmix.", "cell": "Number 2 of 6. One cell's values scatter about the glass's.", "atoms_in_the_cell": {"Al": 6, "B": 4, "Mg": 6, "N": 26, "O": 32, "Si": 25}, "structure": {"method": "A learned potential's quench, last relaxed in r²SCAN+rVV10 by our DFT code.", "cubic_cell_side_angstrom": 10.367, "positions_angstrom": {"Al": [[8.12, 5.27, 7.17], [8.37, 10.07, 2.97], [3.6, 1.54, 1.67], [1.08, 0.17, 1.8], [4.11, 8.83, 1.5], [1.85, 2.75, 5.32]], "B": [[9.41, 4.42, 2.21], [4.47, 1.86, 5.36], [1.98, 2.07, 0.26], [6.23, 3.35, 5.63]], "Mg": [[6.86, 2.71, 2.43], [9.97, 2.21, 1.7], [6.43, 8.27, 8.11], [10.15, 7.08, 3.82], [9.23, 4.19, 4.71], [4.2, 3.88, 7.65]], "N": [[1.77, 3.65, 6.96], [8.32, 8.43, 3.98], [9.52, 4.26, 0.76], [8.16, 1.93, 0.42], [3.18, 5.03, 3.31], [10.05, 0.48, 3.05], [1.65, 7.07, 3.12], [9.55, 5.65, 6.07], [1.15, 2.85, 9.7], [1.79, 5.1, 0.85], [1.75, 1.96, 1.72], [1.73, 6.7, 6.95], [5.28, 2.47, 6.42], [9.82, 1.99, 7.53], [5.32, 2.95, 9.13], [2.34, 9.33, 1.32], [7.58, 3.66, 6.1], [8.02, 9.6, 1.24], [10.32, 5.12, 3.02], [8.23, 4.06, 8.64], [3.21, 1.4, 10.25], [9.01, 0.37, 5.52], [7.43, 1.33, 7.78], [3.48, 2.57, 4.55], [2.21, 1.16, 7.71], [4.78, 2.97, 1.9]], "O": [[0.18, 2.71, 4.64], [4.31, 7.43, 2.49], [4.68, 5.11, 6.3], [6.84, 4.11, 0.73], [10.33, 0.43, 0.45], [4.82, 0.59, 5.0], [5.54, 8.66, 0.35], [6.79, 6.45, 7.3], [8.76, 9.88, 9.08], [2.97, 7.27, 10.22], [6.31, 6.6, 4.77], [0.12, 9.86, 7.44], [4.52, 0.12, 2.36], [10.22, 8.19, 5.58], [3.03, 5.13, 8.72], [9.53, 7.38, 7.99], [4.65, 7.63, 7.1], [6.94, 0.84, 3.31], [5.79, 8.92, 3.91], [2.56, 9.17, 6.35], [7.86, 9.08, 6.87], [4.84, 0.35, 8.26], [0.49, 5.22, 8.83], [8.55, 3.55, 2.88], [3.66, 7.24, 4.99], [4.57, 5.16, 0.31], [2.62, 9.36, 9.01], [7.85, 7.67, 9.85], [5.83, 3.65, 4.25], [1.35, 0.79, 5.34], [6.99, 7.23, 2.1], [0.35, 8.16, 10.11]], "Si": [[4.26, 3.7, 3.48], [6.8, 7.68, 3.67], [3.29, 0.49, 8.87], [1.52, 10.3, 6.77], [8.73, 0.38, 0.19], [5.53, 6.42, 6.23], [10.23, 1.09, 4.61], [5.78, 1.72, 8.01], [0.6, 4.39, 10.24], [1.04, 2.42, 8.04], [1.7, 5.17, 7.72], [3.25, 6.79, 3.49], [5.29, 3.69, 0.31], [8.94, 0.39, 7.37], [3.09, 7.67, 6.43], [1.95, 8.56, 10.27], [9.33, 8.27, 9.29], [8.76, 9.05, 5.51], [0.01, 6.95, 6.66], [1.56, 5.47, 2.54], [8.27, 2.79, 7.51], [5.53, 0.09, 3.66], [3.11, 5.67, 10.29], [7.04, 8.29, 0.84], [8.15, 3.55, 10.25]]}}, "density": {"method": "The volume that VASP's r²SCAN+rVV10 gave after the learned potential's quench.", "known_error": "It was 4% from the measured density (root mean square) in 45 oxide glasses and dense films.", "g_per_cm3": 2.87}, "thermal_conductivity": {"method": "Calculated by the harmonic theory of Allen and Feldman, in r²SCAN+rVV10 without spin, by our plane-wave PAW DFT code. That relaxed the cell's atoms again at its volume, to 0.003 eV/Å, and found its force constants by perturbation theory, at 500 eV and Γ. They were interpolated to 4×4×4 wavevectors, with the long-ranged forces of the Born charges. A mode's diffusivity sums its couplings to the others by the heat flux, and we gave that sum's delta function a Gaussian's standard deviation of 1.7 meV, which is four spacings of the lower half of the modes. The modes have Bose–Einstein statistics, and the structure is frozen at every temperature. Anharmonicity, the long free paths of sound waves, any electrons' heat and a film's interfaces are left out.", "known_error": "It usually reads low, and it failed its check on films. For about 55 bulk oxide glasses at room temperature, it gave a median 0.8 of the measured value, and 0.65 to 1.1 for eight in ten. About a quarter of those were measured as diffusivities, which we multiplied by our own heat capacities. For 19 oxide and nitride films the median was 0.8 too, but that range was 0.5 to 1.6, and it predicted the changes between one laboratory's films no better than assuming none. In–Zn and In–Ga–Zn oxides read 0.45 to 0.75, and no oxide of Hf or Zr could be checked. Other temperatures are nearly unchecked, and the cold values can be much lower still, as Si₃N₄'s was at 100 K.", "cautions": ["Some of these results are doubtful; see the notes after them."], "at_300_k_w_per_m_k": 1.18, "along_x_y_and_z_at_300_k_w_per_m_k": [1.29, 1.08, 1.17], "by_temperature_w_per_m_k": {"100 K": 0.478, "150 K": 0.739, "200 K": 0.932, "250 K": 1.07, "300 K": 1.18, "400 K": 1.32, "500 K": 1.41, "600 K": 1.47}, "notes_on_the_results": {"cautions": ["In this cell, halving or doubling the Gaussian changes the value at 100 K by 10%."]}}, "dielectric_response": {"method": "Perturbation theory in r²SCAN+rVV10 by our DFT code, on a shifted 2×2×2 mesh, with the ions' part from the harmonic modes at Γ. One soft mode can dominate that part in a cell.", "known_error": "These weren't themselves checked against measurements. In 356 oxide cells both constants were a median 2% above those of a method in VASP, whose static constant erred by about 25% against measured oxides. That one was 1.6 to 1.8 times too high for five of nine films with much La or Zr, and only 0.4 to 0.6 of the four highest measured constants, those of Nb₂O₅, SrTa₂O₆, LaLuO₃ and a bismuth borate.", "electronic_dielectric_constant": 3.21, "static_dielectric_constant": 8.23, "mean_born_charges_e": {"Al": 2.71, "B": 2.02, "Mg": 2.09, "N": -2.22, "O": -1.88, "Si": 3.24}}, "run_times": ["r²SCAN+rVV10 relaxation, perturbation theory with a field and Allen–Feldman sums in our DFT code (99 atoms): 359 s on 16 vCPUs (AMD EPYC)."]}